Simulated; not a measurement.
{"formula": "Al5As3S3", "space_group": "Pmm2", "property": "point defect", "of": {"defect": "As on Al's site", "site": ["Al", "1a", 0, 0, 0]}, "method": {"name": "r²SCAN supercell at one k-point, searched from several starting structures in PBEsol, corrected for its size, and set against HSE06's band edges", "program": "VASP 6.6.1, with our DFT code for the band edges and the permittivity, and pydefect 0.10.1 for the correction"}, "notes": ["Charges from +2 to 0 were calculated, in a supercell of 55 atoms whose images lie 9.6 Å apart. There, at one mean-value k-point, away from Γ, VASP relaxed twelve defect structures with PBEsol, and then, with r²SCAN, the best at each charge that the defect held. A relaxation stops, often at its first step in the second functional, once it is predicted to gain under 4 meV more in the first or 8 meV in the second, and that gain is counted. One that runs out of steps may have up to 50 meV left. The size correction (after Kumagai and Oba) uses a static permittivity of 8.0 to 9.6 by axis. Of three sites it is on the one that is lowest at a charge of +2, by 0.53 and 1.75 eV in PBEsol. Its other charges were started only there, and on another site its levels may differ.", "Only the nearest neighbours are listed, so longer bonds may be left out.", "The remaining notes are on the crystal's structure and ground state.", "The gap in r²SCAN is typically 20 to 30% too narrow, by our tests."], "caution": "Some of these results are doubtful; see the notes after them.", "values": {"host_band_gap_eV": 2.31, "stable_charges": [2, 1, 0], "further_charges_may_be_stable": true, "transition_levels": [{"charges": "+2/+1", "above_valence_band_eV": 0.47, "below_conduction_band_eV": 1.84}, {"charges": "+1/0", "above_valence_band_eV": 1.05, "below_conduction_band_eV": 1.26}], "formation_energy_with_fermi_level_at_valence_band_top_eV": {"+2": 0.06, "+1": 0.53, "0": 1.57}, "formation_energy_with_fermi_level_in_mid_gap_eV": 1.57, "growth_for_these_energies": {"favours_the_defect": "most", "chemical_potentials_from_elements_at_0_K_eV": {"As": 0.0, "Al": -1.25}, "in_equilibrium_with": ["the phases into which the crystal would decompose, in its place", "elemental As", "solid AlAs from the Materials Project"]}, "opposite_growth": {"chemical_potentials_from_elements_at_0_K_eV": {"As": -1.25, "Al": 0.0}, "in_equilibrium_with": ["the phases into which the crystal would decompose, in its place", "elemental Al", "solid AlAs from the Materials Project"], "adds_to_formation_energy_eV": 2.51}, "unpaired_electrons": {"+2": 0, "+1": 1, "0": 0}, "capture_of_a_carrier": {"charge_before": 1, "captures": "electron", "zero_phonon_line_eV": 1.26, "relaxation_energy_eV": 0.23, "mean_phonon_energy_meV": 36, "huang_rhys_factor": 6.3, "classical_barrier_to_nonradiative_capture_eV": 1.16, "emission_peak_if_radiative_eV": 1.03, "emission_width_at_300_K_eV": 0.28}}, "structure": {"cell": {"a": 3.878, "b": 11.617, "c": 5.583}, "sites": [["Al", "1a", 0, 0, 0], ["Al", "2g", 0, 0.3462, 0.0311], ["Al", "2h", 0.5, 0.1755, 0.5045], ["As", "1c", 0.5, 0, 0.2621], ["As", "2g", 0, 0.178, 0.7641], ["S", "1b", 0, 0.5, 0.8066], ["S", "2h", 0.5, 0.3367, 0.2687]], "relaxed_in": "r²SCAN", "starting_structure": "a calculated one, made by putting other elements into a structure from the Materials Project or the Crystallography Open Database and relaxing it with the learned potential PET-OMat"}, "ground_state": {"method": "r²SCAN", "program": "our DFT code", "energy_above_hull_meV_per_atom": 25, "magnetic_order": "none"}, "notes_on_the_results": {"notes": ["Aligned by the mean electrostatic potential, HSE06's valence-band top lies 0.27 eV below r²SCAN's, and its conduction-band bottom 0.07 eV above r²SCAN's, whose gap is 1.97 eV with the supercell's settings. Unless it is said below, a deep level stays put while those edges move, so its depth changes by that edge's shift.", "At a charge of +2, it has 4 As at 2.44 to 2.48 Å, where Al had 4 As at 2.44 Å. At a charge of +1, with one unpaired electron and 82% of the atoms' spin on five As, it has 4 As at 2.50 to 2.55 Å, where Al had 4 As at 2.44 Å. At a charge of 0, it has 4 As at 2.54 to 2.61 Å, where Al had 4 As at 2.44 Å.", "These energies put the crystal 25 meV per atom above its competing phases of other formulas, which is within the functional's error, so it is taken as level with them, which narrows the chemical potentials' range or fixes them.", "At a charge of +1 the defect can capture an electron from the conduction-band bottom, which frees 1.26 eV. The atoms then move, by 1.4 amu^½ Å in mass-weighted distance, and give 0.23 eV to phonons, so the emission peaks at 1.03 eV. Of that relaxation, 0.08 eV is the correction for the cell's size, mostly for the ions' polarisation beyond it. The motion and its forces are only those within the cell. By the forces that set off that motion, the phonons' mean energy is 36 meV, and so the Huang–Rhys factor is 6.3. That makes the band 0.21 eV wide at half its height in the cold, and 0.28 eV at 300 K. The two states' parabolas cross 1.2 eV up, which is the classical barrier to capture without light. Any error in HSE06's gap passes into these energies. Stiff modes rule the phonons' mean energy, so the Huang–Rhys factor is a lower bound. In our tests in GaN, this method's emission peaks were 0.15 to 0.9 eV too low.", "No run was made at a negative charge, since the search stops where PBEsol shows no level of the defect's own for more electrons, so such a state isn't ruled out."], "on_the_method": {"known_error": "This sort of defect wasn't checked systematically, but donors' levels deeper than 0.1 eV were 0.4 eV from measured ones on average, and anion vacancies' 0.6 eV; formation energies were 0.5 eV off for Schottky and Frenkel pairs, nearly all in halides, and a like calculation of neutral oxygen vacancies was 0.8 eV off."}}, "run_times": {"this_property": ["Our DFT code, r²SCAN single point (11 atoms, 32 k-points): 7 s on 4 vCPUs (AMD EPYC).", "Our DFT code, HSE06 single point with band energies (11 atoms, 32 k-points, bands at 4 k-points): 83 s on 16 vCPUs (AMD EPYC).", "Our DFT code, r²SCAN single point with band energies (11 atoms, 72 k-points, bands at 4 k-points): 14 s on 4 vCPUs (AMD EPYC).", "Our DFT code, r²SCAN DFPT Γ-point phonons, permittivity and Born charges with their ground state (11 atoms, 64 k-points, further k-points of its own for the field's response): 47 s on 16 vCPUs (AMD EPYC).", "pydefect, finite-size charge corrections, 10 runs: 2 to 3 s each on 4 vCPUs, summing to 23 s.", "Its runs, timed or not, include those on the perfect crystal, and any on an element, but not those behind its hull of competing phases."]}}